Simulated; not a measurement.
{"property": "core-level binding energies and their shifts (XPS)", "surface": "amorphous SiO₂ with 4.1 OH per nm²", "species": "HfCp(NMe2)3 ((cyclopentadienyl)tris(dimethylamido)hafnium), adsorbed whole. No atom of it is within bonding distance of the surface. It accepts 2 hydrogen bonds.", "structure_from": "r²SCAN+rVV10 in our DFT code relaxed it, after a search with a learned potential. It's the lowest structure found in which the adsorbate stays whole, but the search also met a lower product of a reaction. In that functional it lies at -1.32 eV from the clean slab and the free adsorbate.", "series": ["Core levels after adsorption of compounds of Hf on amorphous SiO₂ with 4.1 OH per nm², changing the ligands", "Core levels after adsorption of HfCp(NMe2)3 on hydroxylated amorphous oxides, changing the oxide", "Core levels after adsorption of HfCp(NMe2)3 on hydroxylated SiO₂, changing its form and face", "Core levels after adsorption of HfCp(NMe2)3 on the metals, nitrides and oxides that meet in selective deposition, changing the surface", "Core levels after adsorption of HfCp(NMe2)3 on amorphous SiO₂, changing how the surface is ended"], "slab": "The slab was cut from a glass that the learned potential PET-MAD-S 1.6 quenched from the melt, and that r²SCAN+rVV10 relaxed to zero stress. Its lower part is held, and the cut bonds there are capped with H or OH. That potential chose which silanols to condense, and annealed the top, and r²SCAN+rVV10 then chose among several forms. Here its cell has 60 O, 29 Si, 35 H, Hf, 11 C and 3 N in all, on 1.45 nm², which makes 0.69 of the added species per nm². This is one patch of 1.5 nm² of one glass, whose sites differ from each other and from other patches'. It has strained small rings, and hollows about 5 Å deep. The clean face is metastable, as a rearranged form of a slab of 101 atoms lies about 1.6 eV lower in r²SCAN+rVV10.", "definition": "A binding energy is the energy that takes one electron out of that atom's core shell, with the other electrons relaxed and the nuclei held, as in the main line of an X-ray photoelectron spectrum (XPS). It counts from the clean face's vacuum level, with the substrate's own lines held where they are on the clean face, as spectra are aligned in practice. A measured spectrum counts from the sample's Fermi level, and so lies several eV lower, so it's the distances between the lines here, the substrate's included, that compare with one. A shift is this line less the other, so that a positive one is a higher binding energy. Its initial-state part is the change in the depth of the shell's Kohn–Sham level without a hole, and its final-state part is the rest, which is negative where the hole is better screened. Satellites, multiplets and vibrations are left out.", "method": "Plane-wave PAW DFT in VASP 6.6.1, in r²SCAN, HSE06 and PBEsol, all on that one structure, with a cutoff of 450 eV, real-space projectors, Gaussian smearing of 0.05 eV, the Γ point, and the Coulomb kernel cut off across the vacuum. The PAW files are O, Si_GW, H, Hf_sv_GW, C and N_GW. Each energy is the difference of two self-consistent total energies, with and without the hole (ΔSCF). The hole is spherical and has no spin, and the rest of the core is frozen. The runs have no spin. The electron leaves the slab. Our own classical correction turns the thin slab, with a hole in every cell, into a thick solid with one hole. It treats the hole as a charge in a layered dielectric (after Komsa and Pasquarello, Phys. Rev. Lett. 110, 095505, 2013), whose permittivity is the slab's own answer to a field in r²SCAN. With a hole the bands' fillings are held, with few or no empty bands, so VASP's warnings of too few bands and of their order are expected. The energy is minimised until a step gains under 3 meV, or for at most 16 steps (twice, if those still gain over 30), in PBEsol from the ground state's orbitals, and then in each other functional from the last one's. That aims at the state which grows out of the ground state, though where the hole pulls an empty level down, electrons can drift into it. Charges are Bader's, from critic2, and count the hole's own. They're only a rough guide to a shift, since a hole makes its atom's basin swell, and the border between two atoms of one element moves easily. So a species' gain of Bader electrons overstates what the hole draws from the slab, most of all where its atom is bonded to the surface. A bond here is a distance within about 0.4 Å of the sum of two covalent radii.", "scale": "The calculation gives only differences, so each functional is made to match one measured line of each element, which no shift depends on: Hf 4f7/2 at 14.2 eV from the Fermi level in hafnium (as given by the X-Ray Data Booklet), with HSE06 made to match r²SCAN on HfCl4 gas instead; N 1s at 405.52 eV in NH3 gas (as given by Jana and Herbert, 2023); C 1s at 290.84 eV in CH4 gas (as given by Wang and Chong, 2025); O 1s at 539.9 eV in H2O gas (as given by Ozaki et al., 2016); Si 2p3/2 at 107.1 eV in SiH4 gas (our estimate from the 107.3 eV that Ozaki et al., 2016 give for Si 2p, which we take for the doublet's centre). ", "known_errors": "Our lab check was on OH, water and small molecules on oxides, half of them on TiO₂. r²SCAN missed 14 measured shifts between two lines of one element in one sample by 0.30 eV on average, or 11% of their mean size (HSE06 by 0.31 eV and PBEsol by 0.29 eV), and by 1.1 at most, and had the right sign in 14 of the 14 of 0.2 eV or more. It missed 4 distances between lines of unlike elements by 0.34 eV on average, or 0.16% (HSE06 by 0.26 eV and PBEsol by 0.53 eV), and by 0.5 at most. That met our own marks. It had no case like this one, with such a species on this sort of substrate, so these values' errors may be larger. A transition metal's own line in a compound is less sure: r²SCAN missed 6 measured shifts of Ti, Cr, Fe and Co between gases by 0.45 eV on average, or 18% (HSE06 by 0.30 eV). The scale of Hf is set in a metallic crystal, and carries over to other materials less well. On such scales r²SCAN's binding energies of gases were off from measurements by -0.1 to +0.1 eV for Sn, -1.2 to -0.3 eV for Ti, -1.1 to -0.3 eV for Cr, +0.3 to +0.4 eV for Fe and +0.2 to +0.9 eV for Co (at most 0.3%), and no other element was tested. A distance between such a line and another element's has that error too, and shifts between like compounds should be surer. On the molecules by which we chose the PAW files, r²SCAN's shifts differed on average from those of all-electron PySCF, whose whole core relaxes, by 0.04 eV for Hf (2%; 3 molecules; 0.25 eV in the final-state part alone), 0.04 eV for N (1%; 8 molecules; 0.02 eV in the final-state part alone), 0.05 eV for C (1%; 10 molecules; 0.03 eV in the final-state part alone), 0.03 eV for O (2%; 8 molecules; 0.05 eV in the final-state part alone) and 0.18 eV for Si (7%; 6 molecules; 0.11 eV in the final-state part alone). In tests on a few insulators and semiconductors, a line moved by 0.03 eV on average and 0.16 at most with the holes twice as far apart, at the same coverage (21 holes, in PBEsol); by 0.03 eV on average and 0.10 at most with a thicker slab (9 holes, in PBEsol); by 0.01 eV on average and 0.08 at most with a finer k-mesh (15 holes, in PBEsol); by 0.03 eV on average and 0.13 at most with a cutoff of 600 eV and exact projectors (9 holes, in r²SCAN). Between our thin slabs of one compound, the distance of the substrate's own lines from each other varies by up to about 0.4 eV (0.7 in SrTiO₃). No shift of a surface species from a free molecule was checked against measurements, and such a one also has the error of the face's vacuum level. The lines are for this coverage, and include the field of the species in the other cells. In three PBEsol tests outside metals, a quarter of the coverage moved a line by 0.14 to 0.37 eV, or 14 to 27% of the species' change to the vacuum level. A line also depends on its structure: bonds 0.02 Å shorter moved one molecule's Hf 4f by 0.22 eV.", "substrate": {"about": "Its own lines are of a hole on one atom near the clean slab's middle, which is only 5 Å under its outermost atoms, moved by their initial-state shifts to the mean of that element's atoms there.", "binding_energy_eV": {"Si 2p3/2": {"r²SCAN": 108.86, "HSE06": 108.91, "PBEsol": 108.59}, "O 1s": {"r²SCAN": 538.2, "HSE06": 538.17, "PBEsol": 538.16}}, "standard_deviation_of_those_atoms'_levels_in_r²SCAN_eV": {"Si": 0.18, "O": 0.16}, "electronic_permittivity_in_the_slab's_middle_in_r²SCAN": 2.3, "change_of_the_vacuum_level_from_the_clean_face's_in_r²SCAN_eV": -0.83}, "lines": [{"line": "Hf 4f7/2", "atom": "Hf1", "which_is": "Hf in HfCp(NMe2)3 (which has no bond to the surface), bonded to 3 N and 5 C", "atoms_like_it_with_itself": 1, "bond_lengths_ang": {"N": [2.02, 2.1, 2.1], "C": [2.5, 2.5, 2.5, 2.51, 2.52]}, "height_over_the_clean_face's_outermost_heavy_atom_ang": 2.2, "binding_energy_eV": {"r²SCAN": 21.34, "HSE06": 21.29, "PBEsol": 21.03}, "shifts": [{"from": "free HfCp(NMe2)3's Hf bonded to 3 N and 5 C", "eV": {"r²SCAN": 0.89, "HSE06": 0.9, "PBEsol": 0.86}, "initial-state_part_in_r²SCAN_eV": 1.44, "final-state_part_in_r²SCAN_eV": -0.55}], "in_r²SCAN": {"bader_charge_without_and_with_the_hole_e": [2.29, 2.23], "species'_gain_of_bader_electrons_with_the_hole": 0.08, "correction_for_the_hole's_images_already_included_eV": 2.59}}, {"line": "N 1s", "atom": "N2", "which_is": "N in HfCp(NMe2)3 (which has no bond to the surface), bonded to 2 C and Hf", "atoms_like_it_with_itself": 3, "bond_lengths_ang": {"C": [1.44, 1.46], "Hf": [2.02]}, "height_over_the_clean_face's_outermost_heavy_atom_ang": 2.9, "binding_energy_eV": {"r²SCAN": 403.45, "HSE06": 403.49, "PBEsol": 403.6}, "shifts": [{"from": "free HfCp(NMe2)3's N bonded to 2 C and Hf (the mean of 3 such atoms, at 402.88 eV in r²SCAN, which lie from 402.71 to 402.98)", "eV": {"r²SCAN": 0.58, "HSE06": 0.62, "PBEsol": 0.52}, "initial-state_part_in_r²SCAN_eV": 1.22, "final-state_part_in_r²SCAN_eV": -0.64}], "in_r²SCAN": {"bader_charge_without_and_with_the_hole_e": [-1.28, -1.2], "species'_gain_of_bader_electrons_with_the_hole": 0.06, "range_of_the_like_atoms'_initial-state_shifts_from_this_one_eV": [-0.01, 0.33], "correction_for_the_hole's_images_already_included_eV": 2.61}}, {"line": "C 1s", "atom": "C3", "which_is": "C in HfCp(NMe2)3 (which has no bond to the surface), bonded to 3 H and N", "atoms_like_it_with_itself": 6, "bond_lengths_ang": {"H": [1.1, 1.1, 1.1], "N": [1.46]}, "height_over_the_clean_face's_outermost_heavy_atom_ang": 1.9, "binding_energy_eV": {"r²SCAN": 290.91, "HSE06": 290.92, "PBEsol": 290.85}, "shifts": [{"from": "free HfCp(NMe2)3's C bonded to 3 H and N", "eV": {"r²SCAN": 0.16, "HSE06": 0.16, "PBEsol": 0.12}, "initial-state_part_in_r²SCAN_eV": 0.86, "final-state_part_in_r²SCAN_eV": -0.7}], "in_r²SCAN": {"bader_charge_without_and_with_the_hole_e": [0.29, -0.78], "species'_gain_of_bader_electrons_with_the_hole": 0.04, "range_of_the_like_atoms'_initial-state_shifts_from_this_one_eV": [-0.03, 0.3], "correction_for_the_hole's_images_already_included_eV": 2.56}}, {"line": "C 1s", "atom": "C4", "which_is": "C in HfCp(NMe2)3 (which has no bond to the surface), bonded to H, 2 C and Hf", "atoms_like_it_with_itself": 5, "bond_lengths_ang": {"H": [1.08], "C": [1.41, 1.42], "Hf": [2.51]}, "height_over_the_clean_face's_outermost_heavy_atom_ang": 4.1, "binding_energy_eV": {"r²SCAN": 290.58, "HSE06": 290.69, "PBEsol": 290.6}, "shifts": [{"from": "free HfCp(NMe2)3's C bonded to H, 2 C and Hf", "eV": {"r²SCAN": 0.65, "HSE06": 0.66, "PBEsol": 0.61}, "initial-state_part_in_r²SCAN_eV": 1.12, "final-state_part_in_r²SCAN_eV": -0.47}], "in_r²SCAN": {"bader_charge_without_and_with_the_hole_e": [-0.18, -1.28], "species'_gain_of_bader_electrons_with_the_hole": 0.06, "range_of_the_like_atoms'_initial-state_shifts_from_this_one_eV": [-0.05, 0.01], "correction_for_the_hole's_images_already_included_eV": 2.68}}], "agreement_of_the_functionals": {"shifts_whose_sign_they_agree_on": 4, "shifts_whose_sign_they_disagree_on": 0, "their_mean_span": "0.06 eV, or 11% of the shifts' mean size"}, "structure": {"about": "In Å, with z along the outward normal. The atoms with lines are numbered, and the rest of the species and the slab's nearest atoms follow.", "cell_ang": [[12.048, 0.0, 0.0], [-0.184, 12.041, 0.0], [0.0, 0.0, 26.0]], "atoms": ["Hf1 0.00 0.00 0.00", "N2 -1.84 -0.33 0.76", "C3 -2.87 -0.10 -0.26", "C4 0.92 -1.26 1.96", "C 0.80 0.10 2.36", "C 1.91 -1.33 0.96", "C 2.40 -0.02 0.72", "C 1.72 0.86 1.60", "H 0.13 0.49 3.11", "H 0.35 -2.09 2.35", "H 2.24 -2.22 0.45", "H 3.16 0.25 0.00", "H 1.87 1.92 1.67", "C -2.45 -0.74 2.00", "H -3.48 -1.00 -0.43", "H -3.54 0.72 0.04", "H -2.43 0.17 -1.22", "H -1.70 -0.92 2.77", "H -3.14 0.03 2.38", "H -3.04 -1.66 1.87", "C 0.39 -0.35 -3.03", "N 0.18 -1.09 -1.78", "C 0.79 -2.41 -1.89", "H -0.07 0.64 -2.99", "H 1.45 -0.24 -3.28", "H -0.09 -0.88 -3.86", "H 1.88 -2.35 -2.01", "H 0.57 -3.02 -1.01", "H 0.39 -2.95 -2.76", "C 1.06 2.55 -1.19", "N -0.16 2.01 -0.59", "C -0.79 3.01 0.27", "H 1.73 2.99 -0.44", "H 1.62 1.76 -1.72", "H 0.83 3.32 -1.93", "H -1.71 2.62 0.70", "H -1.03 3.92 -0.29", "H -0.13 3.31 1.10", "H -1.27 2.13 -1.78", "H -1.35 -1.71 -2.17", "O 0.64 10.93 -6.15", "O -1.00 4.77 -2.92", "O -2.01 2.32 -2.47", "H -3.83 1.92 -2.44", "O -2.49 -1.22 -4.91", "O -2.15 -2.24 -2.44", "O 1.62 8.60 -5.08", "O 0.81 4.15 -4.62", "O 1.13 6.48 -3.46", "O 0.36 13.58 -5.69", "O 3.41 7.65 -3.39", "Si -0.04 12.33 -6.67", "O -5.89 -0.26 -2.17", "Si 0.02 5.44 -3.99", "H -5.57 0.66 -2.30", "Si 0.67 9.30 -6.20", "Si 2.22 7.25 -4.39", "Si -2.92 -2.35 -3.83", "O -0.82 8.78 -5.95", "Si -1.99 3.58 -3.48", "O -4.75 2.05 -2.73", "O -1.66 12.28 -6.76"]}, "run_times": ["the ground state of a slab in VASP, in PBEsol and then r²SCAN and then HSE06, with its answer to a field (139 atoms): 1,640 s on 16 vCPUs (AMD EPYC).", "a core hole of a slab in VASP, in PBEsol and then r²SCAN and then HSE06, 4 runs (139 atoms): 818 to 1,259 s each on 16 vCPUs (AMD EPYC)."]}